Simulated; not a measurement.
{"formula": "Pu2Ni2Sn", "space_group": "P4/mbm", "property": "Raman spectrum", "method": {"name": "harmonic modes at Γ, from force constants by displacements in r²SCAN", "program": "The DFT code, with our own scripts for the modes and their symmetries", "known_error": "In our tests on 8 metals, half of 23 measured Raman lines were met within 2.1%, but three were 13 to 15% off."}, "notes": ["The lines' areas aren't calculated.", "The magnetic order has less symmetry than the atoms, and the modes are averaged over its domains, so any splitting that it causes is left out.", "Scattering by magnons is left out.", "The k-points can move a metal's low modes far: in our tests a denser mesh raised one by half in one metal, and made a large imaginary one real in another.", "The vibrations are calculated without spin–orbit coupling, which can shift them with such heavy atoms.", "We haven't tested the vibrations of any compound of Np, Pu, Am or Cm against measurement.", "The remaining notes are on the crystal's structure and ground state.", "A partly filled 5f shell has several states in r²SCAN, and a calculation can end in one that is up to 0.1 eV per atom above the lowest, with another gap and another ranking of the magnetic orders. In our tests, r²SCAN's volumes for metals with moments on plutonium ran from 6% too small to 10% too large.", "The ground state's moments on plutonium are the spins alone, without the orbital moments that spin–orbit coupling brings. The real moments on plutonium, and their order, may be quite different, and in many such metals they vanish.", "DFT can miss strong correlation in the 5f bands of plutonium, so the real states at the Fermi level may be quite different.", "r²SCAN can give a metal moments that are too large, or that the real one lacks, and can choose the wrong order."], "caution": "Some of these results are doubtful; see the notes after them.", "values": {"lines_allowed_by_symmetry": 8, "strongest_line_cm-1": null, "strongest_line_percent_of_area": null, "strongest_line_efficiency_1e-9_per_cm_per_sr": null, "total_efficiency_1e-9_per_cm_per_sr": null, "lines": [{"frequency_cm-1": 64, "symmetry": "Eg", "kinetic_energy_and_motion": "Pu 94%"}, {"frequency_cm-1": 70, "symmetry": "A1g", "kinetic_energy_and_motion": "Pu 96%"}, {"frequency_cm-1": 76, "symmetry": "B1g", "kinetic_energy_and_motion": "Pu 94%"}, {"frequency_cm-1": 96, "symmetry": "B1g", "kinetic_energy_and_motion": "Ni 94%"}, {"frequency_cm-1": 111, "symmetry": "B2g", "kinetic_energy_and_motion": "Pu 100%"}, {"frequency_cm-1": 126, "symmetry": "Eg", "kinetic_energy_and_motion": "Ni 94%"}, {"frequency_cm-1": 170, "symmetry": "B2g", "kinetic_energy_and_motion": "Ni 100%"}, {"frequency_cm-1": 181, "symmetry": "A1g", "kinetic_energy_and_motion": "Ni 96%"}], "optical_modes_by_where_symmetry_allows_them": {"Raman": "2A1g + 2B1g + 2B2g + 2Eg", "infrared": "2A2u + 5Eu", "neither Raman nor infrared": "A1u + 2A2g + 2B1u"}}, "structure": {"cell": {"a": 7.341, "c": 3.679}, "sites": [["Pu", "4g", 0.1785, 0.6785, 0], ["Ni", "4h", 0.3787, 0.8787, 0.5], ["Sn", "2b", 0, 0, 0.5]], "relaxed_in": "r²SCAN", "starting_structure": "a calculated one from the Materials Project"}, "ground_state": {"method": "r²SCAN", "program": "dft", "energy_above_hull_meV_per_atom": 33, "magnetic_order": "antiferromagnetic"}, "notes_on_the_results": {"notes": ["In r²SCAN the crystal has no gap, so any laser would be in resonance.", "Its stability wasn't tested further by a spectrum from frozen waves.", "The remaining notes are on the crystal's structure and ground state.", "Learned potentials relaxed some other structures of this formula and put them higher, and DFT didn't calculate them, so one may still be lower.", "In its magnetic order, a distortion shifts atoms by up to 0.03 Å, which is averaged out in the structure that is given."]}, "run_times": {"this_property": ["r²SCAN finite-difference Γ-point phonons with their ground state (20 atoms, 256 k-points, spin-polarised): 6.2 h on 16 vCPUs (Intel Xeon)."]}}